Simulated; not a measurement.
{"material": "amorphous SiO₂/largely crystalline HfO₂ with an oxide layer of 50% Ce and 50% W", "family": "dipole layers between amorphous silica and largely crystalline hafnia", "design": {"dopant": "Ce", "codopant": "W", "share": 50}, "added_cations_1e14_per_cm2": {"Ce": 3.63, "W": 3.63}, "method": "Learned potentials made this structure. NEP89 quenched the two films, and PET-MAD relaxed them, and then, with every mass set to 25 u, melted the middle of the stack at 5000 K, held it at 3200 K for 4.5 ps, cooled it to 1400 K in 9 ps and then to 100 K, and relaxed it. r²SCAN at 500 eV (PAW, Γ point, dipole correction) then relaxed it for up to 12 steps, towards 0.12 eV/Å. Atoms tagged 0 stayed where the potentials put them, and those tagged 2 moved as one body. The undoped stacks' and crystalline oxides' values were calculated beforehand in the DFT code, with the same PAW files. A threshold shift is the vacuum step of a blank, which is the same stack with a layer of HfO₂, less this stack's.", "check_against_measurements": "This method missed its check: for six elements, differences between mean shifts were 0.32 V off, where 0.25 was allowed and predicting no change gives 0.44. That supports a large change's direction, and not its size. The other quantities are unchecked. No measured shift was compared for Ce. No measured shift was compared for W.", "limits": "There is no silicon channel, gate metal or fixed charge, and the layer was put at the interface by hand. The potentials have no explicit long-range electrostatics. PET-MAD's energies favour large dipoles more than r²SCAN's do, so it probably exaggerates differences between layers. The slab's free faces can set its gap. The melt's height is fixed by an assumed volume for each oxide, which the added thickness mostly repeats.", "note": "This is one small glass. Its step scatters from glass to glass by 0.6 to 1.2 V, depending on the layer, so only the mean of many is a prediction. A state's shares are as the DFT code divides it among the atoms, and another division would give other shares.", "zero_of_the_shifts": "The blank only adds HfO₂ to HfO₂, which should shift nothing, yet its vacuum step lies 0.26 ± 0.05 V from that of the stack with no layer, for an unknown cause. So the zero of these shifts is unsure by about that much, and those from the blank were mostly more negative than the measured ones.", "threshold_shift_of_all_cells_V": {"mean": -0.465, "standard_error": 0.059, "cells": 124, "mean_from_the_stack_with_no_layer": -0.196}, "r2SCAN": {"vacuum_step_hafnia_less_silica_eV": -0.707, "slab_gap_eV": 1.327, "highest_filled_state_shares": {"O": 0.95, "Si": 0.0, "Hf": 0.05, "W": 0.0, "Ce": 0.0}, "lowest_empty_state_shares": {"O": 0.04, "Si": 0.0, "Hf": 0.0, "W": 0.0, "Ce": 0.96}, "threshold_shift_V": -0.97, "largest_force_left_eV_per_angstrom": 0.758, "dopants": {"Ce": {"effective_coordination_number": 6.38, "oxygen_bond_angstrom": 2.303, "share_of_its_oxygens_on_Si": 0.2, "share_of_its_oxygens_on_Hf": 0.4}, "W": {"effective_coordination_number": 4.43, "oxygen_bond_angstrom": 1.825, "share_of_its_oxygens_on_Si": 0.16, "share_of_its_oxygens_on_Hf": 0.42}}, "Si_O_Si_bridges": 45, "oxygens_on_one_Si": 6, "O_O_bonds": 0}, "structure_from_the_learned_potentials": {"cell_angstrom": [10.5, 10.5, 30.0], "elements": "O O O O Si O O Si Si Si O O Si O O O O Si Si O O O O O Si Si O Si O O O O O Si Si Si O Si Si Si Si O O O O O O Si O O O O O O O O O O Si Si Si O O Si O O Si O O O Si O O O Hf O O Hf O O O Hf O O Hf O Hf Hf O O O O Hf Hf Hf O O O Hf Hf O O O O O O O Hf Hf Hf Hf O O Hf Hf O O O O Hf O O Hf Hf O Hf O Hf O O O Hf O O O O O O Hf O O O O O W O O Ce O O Ce O O O O O O W O O W O O O Ce O W O O O Ce O", "tags": "0100101111100111011011101001101010000000011100100110101000010000011011102121121212222122211211122112222222111111122211111211211212121212222212111111111111111111111111111111", "positions_angstrom": [[6.782, 2.084, 7.41], [6.304, 8.243, 13.622], [2.41, 1.189, 8.207], [6.141, 0.869, 5.17], [0.784, 6.498, 12.161], [6.708, 7.78, 6.438], [4.667, 7.992, 11.551], [0.04, 0.913, 11.332], [10.287, 5.368, 9.693], [5.149, 8.955, 12.763], [2.2, 3.165, 11.749], [4.824, 8.987, 5.291], [7.979, 6.825, 6.857], [3.967, 4.463, 12.958], [4.703, 6.173, 9.703], [8.904, 8.595, 10.757], [10.348, 5.186, 8.092], [2.496, 0.338, 9.584], [8.26, 7.456, 9.765], [9.706, 1.882, 7.812], [1.421, 1.011, 10.549], [3.805, 9.072, 13.711], [8.85, 5.987, 10.156], [5.014, 4.557, 7.607], [5.172, 0.906, 11.049], [10.426, 5.354, 6.476], [1.465, 5.712, 6.025], [0.668, 3.569, 11.828], [2.14, 9.306, 9.23], [2.702, 5.34, 8.302], [0.84, 6.36, 10.538], [10.083, 3.88, 5.92], [0.024, 3.921, 10.375], [9.359, 0.531, 8.647], [7.016, 2.098, 5.797], [4.957, 0.007, 5.898], [5.346, 5.989, 5.348], [6.513, 0.741, 8.267], [1.21, 9.049, 7.93], [5.143, 7.518, 5.958], [9.977, 2.309, 6.266], [6.698, 7.65, 9.972], [7.885, 1.368, 15.058], [0.503, 4.955, 12.741], [9.336, 6.486, 5.981], [7.905, 10.429, 8.286], [3.878, 0.281, 10.346], [2.366, 6.455, 7.175], [0.948, 1.643, 5.931], [5.707, 10.354, 12.16], [6.186, 1.143, 9.809], [7.331, 5.355, 7.046], [10.012, 7.373, 12.721], [8.602, 1.874, 5.457], [4.019, 3.788, 10.084], [1.222, 7.476, 7.721], [6.362, 3.542, 5.397], [3.753, 7.246, 6.821], [2.174, 0.802, 6.611], [5.583, 6.864, 10.839], [5.979, 4.816, 6.327], [10.334, 9.829, 8.206], [5.356, 10.391, 7.496], [4.13, 4.898, 8.923], [1.809, 9.721, 6.583], [2.041, 7.292, 12.795], [3.786, 3.494, 11.693], [3.577, 0.885, 5.791], [9.366, 0.884, 10.226], [6.298, 5.921, 11.941], [9.49, 8.837, 12.248], [8.545, 7.534, 8.176], [7.629, 5.498, 23.003], [2.879, 0.42, 16.239], [2.377, 6.617, 23.3], [3.679, 9.578, 19.781], [1.985, 6.001, 14.966], [9.379, 1.366, 23.301], [3.038, 2.804, 16.976], [7.627, 8.024, 22.811], [4.234, 6.857, 19.001], [4.127, 4.033, 24.4], [4.119, 2.777, 22.817], [5.877, 7.99, 24.763], [2.377, 1.368, 23.301], [5.874, 3.811, 20.292], [5.879, 6.616, 23.295], [4.126, 9.282, 24.398], [2.38, 5.183, 24.83], [1.47, 0.298, 18.39], [0.372, 2.507, 18.919], [0.624, 8.024, 22.814], [7.556, 7.542, 20.464], [2.73, 9.362, 17.977], [4.079, 2.826, 20.682], [5.88, 5.182, 24.824], [0.625, 2.774, 22.819], [6.201, 9.044, 20.414], [7.611, 2.533, 20.618], [5.878, 1.366, 23.3], [9.378, 2.738, 24.772], [2.375, 7.99, 24.769], [5.877, 10.43, 24.826], [2.378, 10.432, 24.828], [4.127, 0.251, 23.008], [7.627, 2.774, 22.816], [5.695, 1.411, 21.164], [7.382, 3.305, 15.916], [5.533, 5.112, 18.743], [10.019, 4.331, 18.753], [5.718, 0.203, 19.466], [8.591, 8.322, 18.72], [1.697, 7.764, 18.64], [0.627, 9.279, 24.399], [7.628, 9.278, 24.397], [9.378, 10.429, 24.828], [6.79, 6.891, 16.305], [4.828, 10.182, 17.616], [1.21, 3.266, 15.086], [0.658, 0.974, 20.295], [9.342, 6.936, 21.153], [7.628, 0.249, 23.01], [2.452, 5.778, 18.573], [4.288, 7.903, 20.698], [9.377, 7.987, 24.766], [0.647, 7.635, 20.566], [0.711, 5.604, 19.711], [7.629, 4.032, 24.396], [5.438, 1.997, 15.861], [9.377, 5.181, 24.826], [5.9, 4.36, 14.917], [0.628, 4.03, 24.403], [2.414, 1.597, 21.103], [5.876, 2.741, 24.768], [2.479, 7.03, 21.177], [0.628, 0.247, 23.008], [0.63, 5.496, 23.01], [2.376, 2.741, 24.773], [9.38, 6.615, 23.297], [4.119, 8.026, 22.814], [9.357, 1.483, 21.142], [4.127, 5.5, 23.009], [9.436, 7.585, 15.834], [0.366, 9.543, 20.434], [8.585, 10.243, 15.176], [4.422, 6.654, 14.675], [9.427, 3.237, 16.73], [10.433, 5.024, 15.479], [8.4, 4.694, 14.75], [3.416, 4.404, 19.709], [0.904, 1.943, 16.744], [8.591, 9.416, 13.499], [4.415, 1.8, 18.871], [9.131, 5.724, 17.498], [8.598, 4.081, 20.03], [2.562, 8.358, 16.051], [6.634, 3.944, 17.566], [8.286, 7.322, 17.195], [5.86, 6.646, 21.205], [4.015, 5.184, 17.157], [2.93, 7.572, 14.501], [10.386, 2.212, 12.31], [7.67, 9.428, 16.423], [1.154, 4.797, 17.312], [6.723, 6.177, 14.041], [4.77, 2.214, 11.899], [4.214, 1.407, 16.985], [0.089, 10.018, 12.153], [7.026, 6.429, 18.881], [10.2, 0.066, 15.781], [3.679, 4.382, 15.195], [7.309, 1.249, 19.097]]}, "structure_after_r2SCAN": {"cell_angstrom": [10.5, 10.5, 30.0], "elements": "O O O O Si O O Si Si Si O O Si O O O O Si Si O O O O O Si Si O Si O O O O O Si Si Si O Si Si Si Si O O O O O O Si O O O O O O O O O O Si Si Si O O Si O O Si O O O Si O O O Hf O O Hf O O O Hf O O Hf O Hf Hf O O O O Hf Hf Hf O O O Hf Hf O O O O O O O Hf Hf Hf Hf O O Hf Hf O O O O Hf O O Hf Hf O Hf O Hf O O O Hf O O O O O O Hf O O O O O W O O Ce O O Ce O O O O O O W O O W O O O Ce O W O O O Ce O", "tags": "0100101111100111011011101001101010000000011100100110101000010000011011102121121212222122211211122112222222111111122211111211211212121212222212111111111111111111111111111111", "positions_angstrom": [[6.782, 2.084, 7.41], [6.28, 8.059, 13.546], [2.41, 1.189, 8.207], [6.141, 0.869, 5.17], [0.863, 6.425, 12.106], [6.708, 7.78, 6.438], [4.666, 7.962, 11.47], [0.032, 0.883, 11.327], [10.304, 5.311, 9.688], [5.156, 8.859, 12.724], [2.242, 3.11, 11.767], [4.824, 8.987, 5.291], [7.979, 6.825, 6.857], [3.991, 4.523, 12.882], [4.725, 6.218, 9.587], [9.042, 8.538, 10.675], [10.348, 5.186, 8.092], [2.496, 0.335, 9.584], [8.304, 7.411, 9.757], [9.706, 1.882, 7.812], [1.398, 1.0, 10.527], [3.83, 8.932, 13.69], [8.865, 5.93, 10.149], [5.014, 4.557, 7.607], [5.177, 0.877, 11.069], [10.426, 5.354, 6.476], [1.465, 5.712, 6.025], [0.702, 3.507, 11.802], [2.15, 9.304, 9.222], [2.702, 5.34, 8.302], [0.882, 6.293, 10.487], [10.083, 3.88, 5.92], [0.078, 3.856, 10.338], [9.359, 0.531, 8.647], [7.016, 2.098, 5.797], [4.957, 0.007, 5.898], [5.346, 5.989, 5.348], [6.513, 0.741, 8.267], [1.21, 9.049, 7.93], [5.143, 7.518, 5.958], [9.977, 2.309, 6.266], [6.76, 7.674, 10.004], [7.764, 1.087, 14.918], [0.508, 4.902, 12.686], [9.336, 6.486, 5.981], [7.905, 10.429, 8.286], [3.861, 0.303, 10.37], [2.366, 6.455, 7.175], [0.948, 1.643, 5.931], [5.681, 10.301, 12.176], [6.178, 1.119, 9.813], [7.331, 5.355, 7.046], [10.139, 7.336, 12.676], [8.602, 1.874, 5.457], [4.031, 3.798, 10.078], [1.222, 7.476, 7.721], [6.362, 3.542, 5.397], [3.753, 7.246, 6.821], [2.174, 0.802, 6.611], [5.595, 6.854, 10.757], [5.979, 4.816, 6.327], [10.334, 9.829, 8.206], [5.356, 10.391, 7.496], [4.13, 4.898, 8.923], [1.809, 9.721, 6.583], [2.172, 7.138, 12.701], [3.818, 3.486, 11.674], [3.577, 0.885, 5.791], [9.351, 0.863, 10.23], [6.271, 5.801, 11.768], [9.565, 8.762, 12.18], [8.545, 7.534, 8.176], [7.619, 4.828, 22.672], [2.819, 0.516, 15.368], [2.368, 5.948, 22.968], [3.661, 9.091, 19.621], [1.902, 5.912, 14.922], [9.37, 0.696, 22.97], [2.939, 2.452, 16.945], [7.617, 7.355, 22.48], [4.186, 6.421, 18.708], [4.118, 3.364, 24.068], [4.109, 2.107, 22.485], [5.868, 7.32, 24.431], [2.367, 0.699, 22.97], [5.912, 3.222, 20.062], [5.87, 5.946, 22.963], [4.117, 8.613, 24.066], [2.37, 4.514, 24.498], [1.618, 0.031, 17.918], [0.303, 2.054, 18.584], [0.615, 7.354, 22.482], [7.553, 7.095, 20.222], [2.55, 8.817, 17.977], [4.102, 2.246, 20.376], [5.871, 4.512, 24.492], [0.616, 2.105, 22.487], [6.14, 8.534, 20.108], [7.603, 1.894, 20.291], [5.869, 0.697, 22.968], [9.369, 2.069, 24.44], [2.365, 7.321, 24.438], [5.868, 9.761, 24.495], [2.369, 9.763, 24.496], [4.117, -0.418, 22.676], [7.617, 2.104, 22.484], [5.702, 0.783, 20.822], [7.297, 3.044, 15.705], [5.561, 4.683, 18.669], [9.93, 3.866, 18.493], [5.63, -0.326, 19.063], [8.611, 7.965, 18.579], [1.575, 7.097, 18.337], [0.618, 8.61, 24.067], [7.619, 8.609, 24.065], [9.369, 9.759, 24.497], [6.786, 6.607, 16.116], [4.463, 9.709, 17.229], [1.296, 3.145, 14.796], [0.689, 0.517, 19.899], [9.333, 6.393, 20.831], [7.619, -0.42, 22.678], [2.436, 5.206, 18.421], [4.308, 7.388, 20.432], [9.367, 7.318, 24.434], [0.649, 7.064, 20.274], [0.692, 4.989, 19.532], [7.62, 3.363, 24.065], [5.375, 1.682, 15.754], [9.367, 4.512, 24.494], [5.786, 4.069, 14.789], [0.619, 3.361, 24.071], [2.391, 1.058, 20.774], [5.867, 2.072, 24.436], [2.48, 6.424, 20.827], [0.619, -0.422, 22.677], [0.62, 4.827, 22.678], [2.367, 2.071, 24.442], [9.37, 5.946, 22.965], [4.11, 7.357, 22.482], [9.355, 0.81, 20.785], [4.117, 4.83, 22.677], [9.455, 7.2, 15.674], [0.753, 9.02, 19.935], [8.485, 9.978, 15.045], [4.373, 6.517, 14.763], [9.389, 2.96, 16.432], [10.357, 4.9, 15.307], [8.298, 4.514, 14.582], [3.514, 3.93, 19.544], [0.892, 1.73, 16.361], [8.529, 9.222, 13.353], [4.354, 1.268, 18.604], [9.163, 5.411, 17.336], [8.565, 3.49, 19.781], [2.424, 8.331, 15.928], [6.662, 3.623, 17.402], [8.265, 6.994, 17.037], [5.855, 6.034, 20.828], [4.035, 4.72, 17.0], [2.92, 7.455, 14.459], [10.385, 2.185, 12.296], [7.68, 9.079, 16.324], [1.133, 4.356, 17.073], [6.537, 5.895, 13.905], [4.814, 2.216, 11.901], [4.013, 0.981, 16.621], [0.096, 10.001, 12.165], [7.058, 6.048, 18.594], [10.121, -0.189, 15.558], [3.5, 4.126, 15.1], [7.247, 0.684, 18.716]]}, "run_times": ["melt and quench of 2 cells with the learned potential PET-MAD, 64 runs (172 atoms): 3,196 to 5,453 s each on 4 vCPUs (AMD EPYC).", "r²SCAN relaxation, 128 runs (172 atoms): 432 to 8,788 s each on 16 vCPUs (AMD EPYC, Intel Xeon).", "HSE06 single point, 4 runs (172 atoms): 599 to 1,943 s each on 16 vCPUs (AMD EPYC, Intel Xeon)."]}